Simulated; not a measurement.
{"material": "amorphous Ti₀.₇Si₀.₃O₂ on InAlAs₂", "family": "amorphous insulators on silicon, germanium and other cubic channels", "design": {"channel": "InAlAs2", "host": "Ti", "guest": "Si", "share": 0.3, "nitrogen": 0}, "what": "one periodic stack of amorphous Ti₀.₇Si₀.₃O₂ and InAlAs₂(001), with two interfaces", "formula": "Al24In24Ti35As40O112Si15", "method": "A stack is periodic, with two abrupt interfaces on InAlAs₂(001), and has no native oxide, interlayer, hydrogen or fixed charge. Both of the channel's faces end in Al and In. The insulator has just enough extra anions to take the electrons of the faces' cut bonds. The channel is an unstrained, ordered cell of eight atoms, and not a random alloy. The insulator was melted and quenched between the faces by the learned potential PET-MAD, with every mass set to 25 u, under restraints that keep the channel whole, its back bonds free of anions, the anions apart and the film unpolarised. Then r²SCAN relaxed it for up to about eight steps at one k-point, with the channel's inner planes held, and lined up the two sides by the potentials at their atoms. The insulator's edges are medians over 6 cells of the glass alone, which PET-MAD quenched and r²SCAN relaxed. They are from PBE0 with 1/ε∞ of exact exchange, in one snapshot of PET-MAD's zero-point and 300 K vibrations. The channel's edges are HSE06's at r²SCAN's lattice, with the valence edge raised as spin–orbit coupling raises r²SCAN's. The code is our DFT code, but for the channel's lattice and spin–orbit shift and the glass's ε∞, which are VASP's.", "check_against_measurements": {"summary": "This method failed its check, against internal photoemission from one group on 12 channels and photoemission from seven groups on silicon. Between channels, a change in the insulator's conduction edge over the channel's valence edge was 0.68 eV off (root mean square), where 0.5 was allowed and predicting no change gives 0.70. A change of insulator was 0.69 eV off for electrons, against 0.64, and 0.87 for holes, against 0.92. Without silica, both were about twice as far off as predicting no change. Against internal photoemission, the conduction edges of insulators other than silica lay 0.5 eV too low on silicon, on average, and 0.5 eV too high on germanium. Barriers for holes were 0.7 eV too high on average, and Al₂O₃'s and HfO₂'s on silicon 0.9 to 2.3 eV too high. Nine of the alloy channels weren't compared, SiGe among them. The channel's gap, which the barrier for electrons subtracts, is unchecked, as are the density, the permittivity and the bonds.", "properties": {}}, "caveats": ["The potential feels no long-range field, and it sets where the ions near the interface end up, and so the interface's dipole. Melting eight pairs again in r²SCAN moved their mean barriers by up to 0.7 eV, and the standard errors leave that out.", "A stack has a gap if r²SCAN gives it over 0.3 eV at its one k-point. The others are averaged in, and the mean is unsound if they are the majority.", "By our own rule, a cell is partly crystallised if its cations' strongest Bragg peak is over half a perfect crystal's. Glassy ones have 0.15 to 0.4 of it, and some lie between.", "The hybrid's gaps of these glasses can miss those of real films by about 2 eV either way. Silica's is 9.9 eV against a measured 8.9 (Afanas'ev and Stesmans, 2000)."], "this_stack": {"electron_barrier_ev": 0.844, "hole_barrier_ev": 3.691, "r2scan_gap_at_one_k_point_ev": 1.152}, "mean_of_all_stacks": {"electron_barrier_ev": 0.887, "hole_barrier_ev": 3.653, "percent_with_a_gap": 100.0}, "partly_crystallised": false, "strongest_bragg_peak_of_the_cations": 0.193, "mean_atom_of_the_channel_faces": {"bonds_to_insulator_anions": 2.188, "bonds_to_insulator_cations": 0.188, "bonds_along_the_face": 0.0, "share_with_under_four_bonds": 0.0}, "largest_force_left_ev_angstrom": 0.096, "quench_ps": 14.4, "structure_from_learned_potential": {"lattice_angstrom": [[11.771, 0.0, 0.0], [0.0, 11.771, 0.0], [0.0, 0.0, 32.406]], "sites_fractional": [["Al", 0.9862, 0.9474, 0.4563], ["In", 0.2547, 0.2483, 0.4604], ["Al", 0.998, 0.512, 0.4502], ["In", 0.2117, 0.7191, 0.4503], ["Al", 0.5528, 0.981, 0.4776], ["In", 0.7323, 0.2286, 0.4477], ["Al", 0.4607, 0.4701, 0.4564], ["In", 0.7662, 0.755, 0.4394], ["As", 0.1137, 0.3702, 0.4122], ["As", 0.3904, 0.121, 0.4145], ["As", 0.1128, 0.8694, 0.4038], ["As", 0.3788, 0.6186, 0.4109], ["As", 0.5993, 0.3696, 0.409], ["As", 0.8907, 0.1099, 0.4126], ["As", 0.6084, 0.8834, 0.4098], ["As", 0.8867, 0.6156, 0.3987], ["Al", 0.0, 0.2472, 0.3656], ["In", 0.2565, 0.0082, 0.3656], ["Al", 0.9993, 0.7491, 0.3596], ["In", 0.2454, 0.493, 0.3639], ["Al", 0.4876, 0.2423, 0.3642], ["In", 0.7485, 0.0006, 0.3633], ["Al", 0.496, 0.7499, 0.3653], ["In", 0.7381, 0.4891, 0.3622], ["As", 0.1142, 0.125, 0.3178], ["As", 0.3858, 0.375, 0.3178], ["As", 0.1142, 0.625, 0.3178], ["As", 0.3858, 0.875, 0.3178], ["As", 0.6142, 0.125, 0.3178], ["As", 0.8858, 0.375, 0.3178], ["As", 0.6142, 0.625, 0.3178], ["As", 0.8858, 0.875, 0.3178], ["Al", 0.0, 0.0, 0.2724], ["In", 0.25, 0.25, 0.2724], ["Al", 0.0, 0.5, 0.2724], ["In", 0.25, 0.75, 0.2724], ["Al", 0.5, 0.0, 0.2724], ["In", 0.75, 0.25, 0.2724], ["Al", 0.5, 0.5, 0.2724], ["In", 0.75, 0.75, 0.2724], ["As", 0.1142, 0.375, 0.227], ["As", 0.3858, 0.125, 0.227], ["As", 0.1142, 0.875, 0.227], ["As", 0.3858, 0.625, 0.227], ["As", 0.6142, 0.375, 0.227], ["As", 0.8858, 0.125, 0.227], ["As", 0.6142, 0.875, 0.227], ["As", 0.8858, 0.625, 0.227], ["Al", 0.0, 0.25, 0.1816], ["In", 0.25, 0.0, 0.1816], ["Al", 0.0, 0.75, 0.1816], ["In", 0.25, 0.5, 0.1816], ["Al", 0.5, 0.25, 0.1816], ["In", 0.75, 0.0, 0.1816], ["Al", 0.5, 0.75, 0.1816], ["In", 0.75, 0.5, 0.1816], ["As", 0.1142, 0.125, 0.1362], ["As", 0.3858, 0.375, 0.1362], ["As", 0.1142, 0.625, 0.1362], ["As", 0.3858, 0.875, 0.1362], ["As", 0.6142, 0.125, 0.1362], ["As", 0.8858, 0.375, 0.1362], ["As", 0.6142, 0.625, 0.1362], ["As", 0.8858, 0.875, 0.1362], ["Al", 0.9917, 0.0071, 0.0916], ["In", 0.2478, 0.2492, 0.0903], ["Al", 0.995, 0.5078, 0.0904], ["In", 0.2539, 0.7448, 0.0907], ["Al", 0.494, 0.0049, 0.0899], ["In", 0.7461, 0.2551, 0.091], ["Al", 0.505, 0.4971, 0.0915], ["In", 0.7483, 0.7494, 0.0852], ["As", 0.1039, 0.3768, 0.0465], ["As", 0.3877, 0.1341, 0.0424], ["As", 0.1115, 0.8825, 0.0525], ["As", 0.4079, 0.6334, 0.049], ["As", 0.6228, 0.3823, 0.0443], ["As", 0.8824, 0.135, 0.0434], ["As", 0.5985, 0.8855, 0.0389], ["As", 0.8954, 0.6304, 0.0384], ["Al", 0.9825, 0.2723, 0.9961], ["In", 0.2519, 0.9913, 0.006], ["Al", 0.0136, 0.7769, 0.998], ["In", 0.2731, 0.4893, 0.0184], ["Al", 0.4982, 0.2739, 0.9966], ["In", 0.702, 0.0559, 0.0045], ["Al", 0.4739, 0.8387, 0.9782], ["In", 0.7716, 0.4929, 0.992], ["Ti", 0.6214, 0.1918, 0.5343], ["O", 0.9028, 0.4322, 0.4784], ["O", 0.2894, 0.2866, 0.6788], ["O", 0.6365, 0.8869, 0.5122], ["O", 0.9883, 0.6308, 0.7681], ["O", 0.1364, 0.014, 0.8182], ["Si", 0.0942, 0.0913, 0.5329], ["O", 0.4965, 0.8691, 0.8659], ["Ti", 0.6522, 0.4413, 0.6036], ["O", 0.4153, 0.4827, 0.6744], ["O", 0.3298, 0.5439, 0.5579], ["Ti", 0.1678, 0.3769, 0.7839], ["Ti", 0.7569, 0.7017, 0.688], ["O", 0.9731, 0.3628, 0.6506], ["O", 0.4618, 0.7495, 0.7156], ["O", 0.7911, 0.5344, 0.6182], ["O", 0.1261, 0.727, 0.9674], ["Ti", 0.6074, 0.9479, 0.6623], ["O", 0.9121, 0.7775, 0.6976], ["Ti", 0.9692, 0.7169, 0.5164], ["Ti", 0.7815, 0.6501, 0.574], ["Si", 0.1035, 0.712, 0.6033], ["Si", 0.3603, 0.4481, 0.9336], ["Si", 0.5539, 0.6066, 0.9352], ["Ti", 0.825, 0.4207, 0.526], ["Si", 0.7677, 0.3408, 0.8091], ["O", 0.7429, 0.1324, 0.7456], ["Ti", 0.1821, 0.0434, 0.6267], ["O", 0.3949, 0.3661, 0.9736], ["O", 0.3679, 0.8611, 0.569], ["O", 0.8341, 0.6796, 0.8458], ["O", 0.8937, 0.5921, 0.5357], ["Ti", 0.0202, 0.7508, 0.735], ["O", 0.9539, 0.1735, 0.7203], ["O", 0.8844, 0.3556, 0.9691], ["Ti", 0.6562, 0.5519, 0.7694], ["O", 0.51, 0.2296, 0.6324], ["O", 0.6434, 0.7315, 0.5646], ["O", 0.284, 0.5518, 0.9551], ["O", 0.1786, 0.1818, 0.5131], ["O", 0.529, 0.5285, 0.7405], ["O", 0.1444, 0.0215, 0.5733], ["O", 0.913, 0.8248, 0.4734], ["Ti", 0.9197, 0.5056, 0.7481], ["O", 0.6135, 0.1169, 0.4818], ["Ti", 0.3511, 0.5529, 0.6129], ["O", 0.6406, 0.2905, 0.8107], ["Si", 0.8418, 0.8174, 0.8432], ["O", 0.6402, 0.5577, 0.8234], ["Si", 0.871, 0.1506, 0.7608], ["O", 0.4899, 0.2735, 0.5364], ["O", 0.4568, 0.9439, 0.9402], ["O", 0.6776, 0.6754, 0.4856], ["O", 0.2975, 0.1342, 0.6172], ["O", 0.5078, 0.4806, 0.5948], ["O", 0.0743, 0.8924, 0.7546], ["O", 0.5581, 0.073, 0.7913], ["O", 0.4322, 0.6782, 0.6368], ["O", 0.1627, 0.4589, 0.8302], ["O", 0.5204, 0.5023, 0.5043], ["O", 0.8309, 0.1739, 0.6138], ["O", 0.6496, 0.0981, 0.6737], ["Ti", 0.4965, 0.6119, 0.6909], ["Ti", 0.5338, 0.1921, 0.837], ["Ti", 0.3911, 0.3536, 0.7104], ["O", 0.3793, 0.18, 0.8291], ["O", 0.5437, 0.2522, 0.8895], ["O", 0.0156, 0.3622, 0.8919], ["Ti", 0.9301, 0.5061, 0.6411], ["O", 0.9593, 0.8527, 0.8191], ["Ti", 0.7415, 0.5733, 0.8679], ["O", 0.1514, 0.7482, 0.7063], ["O", 0.6392, 0.6489, 0.8988], ["O", 0.327, 0.8255, 0.9922], ["Ti", 0.6481, 0.1586, 0.9139], ["O", 0.1931, 0.0188, 0.9487], ["O", 0.347, 0.3313, 0.5853], ["O", 0.6912, 0.8364, 0.6886], ["O", 0.4708, 0.5089, 0.9144], ["O", 0.122, 0.2916, 0.5907], ["Ti", 0.5887, 0.1191, 0.737], ["O", 0.0608, 0.6301, 0.476], ["O", 0.8991, 0.5493, 0.6943], ["Ti", 0.9097, 0.8623, 0.6417], ["O", 0.0435, 0.0055, 0.4995], ["Si", 0.0275, 0.9571, 0.7971], ["O", 0.7428, 0.2917, 0.5085], ["O", 0.6771, 0.9291, 0.6108], ["O", 0.7745, 0.2402, 0.9051], ["O", 0.0304, 0.6016, 0.6177], ["O", 0.817, 0.7397, 0.6283], ["O", 0.4178, 0.9573, 0.4962], ["O", 0.3509, 0.3909, 0.4821], ["Ti", 0.3629, 0.8167, 0.6214], ["O", 0.1289, 0.0344, 0.6947], ["O", 0.688, 0.3587, 0.6555], ["O", 0.0744, 0.7391, 0.5551], ["O", 0.9893, 0.0554, 0.9166], ["O", 0.3246, 0.9094, 0.7396], ["O", 0.8431, 0.7872, 0.5493], ["O", 0.9102, 0.3768, 0.5696], ["O", 0.6203, 0.559, 0.974], ["Ti", 0.2727, 0.7209, 0.9531], ["Ti", 0.1549, 0.3439, 0.8701], ["Ti", 0.8789, 0.9557, 0.9317], ["O", 0.0809, 0.21, 0.9648], ["O", 0.8055, 0.4126, 0.8498], ["Ti", 0.422, 0.4313, 0.5369], ["O", 0.9113, 0.9898, 0.6758], ["O", 0.7283, 0.873, 0.8232], ["O", 0.5938, 0.1826, 0.9704], ["Ti", 0.9785, 0.2744, 0.6045], ["O", 0.2504, 0.8044, 0.502], ["O", 0.8532, 0.8622, 0.8898], ["Ti", 0.433, 0.1896, 0.5892], ["O", 0.6694, 0.2955, 0.5825], ["O", 0.7473, 0.6545, 0.744], ["Ti", 0.7356, 0.9022, 0.5621], ["O", 0.7078, 0.509, 0.5527], ["O", 0.2372, 0.6989, 0.6122], ["O", 0.2271, 0.4753, 0.6319], ["O", 0.9182, 0.869, 0.9747], ["O", 0.9747, 0.1471, 0.5557], ["Si", 0.4586, 0.8679, 0.7406], ["O", 0.6384, 0.6115, 0.6701], ["O", 0.4656, 0.7427, 0.51], ["O", 0.3203, 0.0008, 0.8737], ["O", 0.5275, 0.9737, 0.7182], ["O", 0.4718, 0.9089, 0.6426], ["O", 0.2987, 0.3881, 0.7541], ["O", 0.6132, 0.0691, 0.8648], ["O", 0.7619, 0.0607, 0.545], ["O", 0.0515, 0.8227, 0.6286], ["Ti", 0.2016, 0.8966, 0.7087], ["O", 0.0323, 0.4078, 0.754], ["Si", 0.3946, 0.9042, 0.8975], ["O", 0.5465, 0.0939, 0.5687], ["Ti", 0.2395, 0.3257, 0.625], ["Si", 0.6005, 0.7463, 0.5163], ["O", 0.1685, 0.1751, 0.8902], ["O", 0.7771, 0.4367, 0.7699], ["O", 0.2787, 0.3839, 0.9016], ["Si", 0.1089, 0.1129, 0.9313], ["O", 0.4727, 0.7098, 0.9511], ["O", 0.9289, 0.0449, 0.7843], ["Ti", 0.6721, 0.222, 0.6365], ["Ti", 0.5853, 0.933, 0.8266], ["Si", 0.3704, 0.8441, 0.5187], ["O", 0.8886, 0.9575, 0.5929], ["O", 0.8667, 0.2522, 0.795], ["O", 0.743, 0.0297, 0.9418], ["Ti", 0.2462, 0.1062, 0.8445], ["O", 0.2518, 0.9097, 0.6512], ["O", 0.8056, 0.5057, 0.9187], ["O", 0.1651, 0.2524, 0.8181], ["O", 0.5014, 0.2425, 0.7267], ["O", 0.5107, 0.8529, 0.7856], ["Ti", 0.8663, 0.3666, 0.908], ["Si", 0.002, 0.0885, 0.6851], ["O", 0.3026, 0.7999, 0.9066], ["O", 0.0461, 0.1403, 0.6406], ["Si", 0.8642, 0.0857, 0.5773]]}, "structure_after_r2scan": {"lattice_angstrom": [[11.771, 0.0, 0.0], [0.0, 11.771, 0.0], [0.0, 0.0, 32.406]], "sites_fractional": [["Al", 0.9919, 0.9465, 0.4577], ["In", 0.2544, 0.2422, 0.4588], ["Al", 0.9997, 0.5125, 0.4502], ["In", 0.217, 0.7184, 0.4511], ["Al", 0.5612, 0.9769, 0.4781], ["In", 0.7336, 0.2256, 0.4478], ["Al", 0.468, 0.4652, 0.4556], ["In", 0.7724, 0.7531, 0.441], ["As", 0.1149, 0.3686, 0.4128], ["As", 0.3944, 0.1178, 0.4149], ["As", 0.1168, 0.8682, 0.4048], ["As", 0.3834, 0.6173, 0.4121], ["As", 0.6026, 0.3652, 0.4085], ["As", 0.8945, 0.1093, 0.4141], ["As", 0.6137, 0.8798, 0.411], ["As", 0.8899, 0.6161, 0.3988], ["Al", 0.0002, 0.2473, 0.3653], ["In", 0.2576, 0.0082, 0.3655], ["Al", 0.0015, 0.7508, 0.3598], ["In", 0.247, 0.494, 0.3642], ["Al", 0.4871, 0.2407, 0.3637], ["In", 0.7508, 0.0015, 0.3637], ["Al", 0.4978, 0.7492, 0.3652], ["In", 0.7397, 0.4902, 0.3623], ["As", 0.1142, 0.125, 0.3178], ["As", 0.3858, 0.375, 0.3178], ["As", 0.1142, 0.625, 0.3178], ["As", 0.3858, 0.875, 0.3178], ["As", 0.6142, 0.125, 0.3178], ["As", 0.8858, 0.375, 0.3178], ["As", 0.6142, 0.625, 0.3178], ["As", 0.8858, 0.875, 0.3178], ["Al", 0.0, 0.0, 0.2724], ["In", 0.25, 0.25, 0.2724], ["Al", 0.0, 0.5, 0.2724], ["In", 0.25, 0.75, 0.2724], ["Al", 0.5, 0.0, 0.2724], ["In", 0.75, 0.25, 0.2724], ["Al", 0.5, 0.5, 0.2724], ["In", 0.75, 0.75, 0.2724], ["As", 0.1142, 0.375, 0.227], ["As", 0.3858, 0.125, 0.227], ["As", 0.1142, 0.875, 0.227], ["As", 0.3858, 0.625, 0.227], ["As", 0.6142, 0.375, 0.227], ["As", 0.8858, 0.125, 0.227], ["As", 0.6142, 0.875, 0.227], ["As", 0.8858, 0.625, 0.227], ["Al", 0.0, 0.25, 0.1816], ["In", 0.25, 0.0, 0.1816], ["Al", 0.0, 0.75, 0.1816], ["In", 0.25, 0.5, 0.1816], ["Al", 0.5, 0.25, 0.1816], ["In", 0.75, 0.0, 0.1816], ["Al", 0.5, 0.75, 0.1816], ["In", 0.75, 0.5, 0.1816], ["As", 0.1142, 0.125, 0.1362], ["As", 0.3858, 0.375, 0.1362], ["As", 0.1142, 0.625, 0.1362], ["As", 0.3858, 0.875, 0.1362], ["As", 0.6142, 0.125, 0.1362], ["As", 0.8858, 0.375, 0.1362], ["As", 0.6142, 0.625, 0.1362], ["As", 0.8858, 0.875, 0.1362], ["Al", 0.9949, 0.0044, 0.0912], ["In", 0.2512, 0.2471, 0.0909], ["Al", 0.9971, 0.5078, 0.0907], ["In", 0.2576, 0.7413, 0.0913], ["Al", 0.4974, 0.0035, 0.0897], ["In", 0.751, 0.2499, 0.0907], ["Al", 0.5067, 0.4956, 0.091], ["In", 0.7519, 0.7472, 0.0857], ["As", 0.1097, 0.3777, 0.0477], ["As", 0.392, 0.1339, 0.0423], ["As", 0.1142, 0.8775, 0.0522], ["As", 0.4118, 0.6342, 0.0481], ["As", 0.6272, 0.3783, 0.0441], ["As", 0.8904, 0.133, 0.0421], ["As", 0.6053, 0.8834, 0.0393], ["As", 0.9018, 0.6326, 0.0383], ["Al", 0.996, 0.2724, 0.997], ["In", 0.2555, 0.9891, 0.0075], ["Al", 0.0229, 0.7755, 0.9959], ["In", 0.2773, 0.4893, 0.018], ["Al", 0.5055, 0.2685, 0.9963], ["In", 0.7126, 0.0505, 0.0035], ["Al", 0.482, 0.8398, 0.9787], ["In", 0.7793, 0.4891, 0.9946], ["Ti", 0.6317, 0.1924, 0.5359], ["O", 0.8991, 0.4366, 0.4777], ["O", 0.2897, 0.2854, 0.6804], ["O", 0.6464, 0.885, 0.5133], ["O", 0.9995, 0.6326, 0.7706], ["O", 0.1414, 0.0135, 0.823], ["Si", 0.105, 0.0883, 0.5337], ["O", 0.5082, 0.8707, 0.8654], ["Ti", 0.6628, 0.4434, 0.6069], ["O", 0.4326, 0.4774, 0.682], ["O", 0.3431, 0.5402, 0.5566], ["Ti", 0.1806, 0.377, 0.785], ["Ti", 0.7701, 0.7076, 0.6931], ["O", 0.9771, 0.3694, 0.6494], ["O", 0.4662, 0.7559, 0.7138], ["O", 0.8033, 0.5331, 0.6199], ["O", 0.1369, 0.7221, 0.9669], ["Ti", 0.6189, 0.948, 0.6625], ["O", 0.925, 0.7841, 0.7023], ["Ti", 0.9791, 0.7156, 0.5172], ["Ti", 0.7924, 0.6487, 0.576], ["Si", 0.114, 0.7134, 0.6045], ["Si", 0.3742, 0.4481, 0.9336], ["Si", 0.5662, 0.6085, 0.9371], ["Ti", 0.8249, 0.4233, 0.5256], ["Si", 0.7779, 0.349, 0.8098], ["O", 0.7567, 0.1357, 0.745], ["Ti", 0.194, 0.043, 0.628], ["O", 0.4055, 0.3635, 0.9729], ["O", 0.3775, 0.8586, 0.5703], ["O", 0.852, 0.6834, 0.8483], ["O", 0.9027, 0.5918, 0.538], ["Ti", 0.024, 0.7665, 0.7432], ["O", 0.9711, 0.1741, 0.722], ["O", 0.8962, 0.3533, 0.9696], ["Ti", 0.6692, 0.5697, 0.7739], ["O", 0.5124, 0.2458, 0.6381], ["O", 0.6549, 0.7334, 0.5668], ["O", 0.2956, 0.5508, 0.9543], ["O", 0.1879, 0.18, 0.5139], ["O", 0.5399, 0.552, 0.7469], ["O", 0.1558, 0.0211, 0.5747], ["O", 0.9188, 0.824, 0.4755], ["Ti", 0.9345, 0.5077, 0.7511], ["O", 0.6201, 0.1128, 0.4848], ["Ti", 0.367, 0.551, 0.6112], ["O", 0.6534, 0.293, 0.8116], ["Si", 0.8581, 0.8188, 0.8395], ["O", 0.6534, 0.5625, 0.8277], ["Si", 0.8829, 0.1574, 0.7614], ["O", 0.4911, 0.259, 0.5373], ["O", 0.4699, 0.9437, 0.94], ["O", 0.6881, 0.6718, 0.4883], ["O", 0.3103, 0.1346, 0.6189], ["O", 0.5191, 0.4846, 0.6014], ["O", 0.087, 0.9185, 0.7525], ["O", 0.5712, 0.0714, 0.7911], ["O", 0.4428, 0.6745, 0.6379], ["O", 0.1738, 0.4602, 0.8305], ["O", 0.5276, 0.4854, 0.5049], ["O", 0.8387, 0.1752, 0.6124], ["O", 0.6564, 0.0996, 0.6732], ["Ti", 0.5081, 0.6126, 0.6944], ["Ti", 0.5462, 0.192, 0.8371], ["Ti", 0.3981, 0.3463, 0.7116], ["O", 0.3907, 0.1783, 0.8293], ["O", 0.5521, 0.2491, 0.8896], ["O", 0.028, 0.3615, 0.893], ["Ti", 0.9392, 0.5151, 0.6453], ["O", 0.9674, 0.8458, 0.8073], ["Ti", 0.7574, 0.5774, 0.8712], ["O", 0.1556, 0.7544, 0.7135], ["O", 0.655, 0.6531, 0.9019], ["O", 0.3347, 0.8277, 0.9913], ["Ti", 0.6586, 0.1561, 0.9139], ["O", 0.2005, 0.0178, 0.9494], ["O", 0.3591, 0.3346, 0.5877], ["O", 0.7052, 0.8427, 0.6908], ["O", 0.4866, 0.5091, 0.9157], ["O", 0.1307, 0.3033, 0.5907], ["Ti", 0.6017, 0.1187, 0.737], ["O", 0.0658, 0.6271, 0.4774], ["O", 0.9014, 0.554, 0.6983], ["Ti", 0.9203, 0.8648, 0.6431], ["O", 0.0532, 0.0014, 0.5009], ["Si", 0.0375, 0.967, 0.7964], ["O", 0.7415, 0.2924, 0.5087], ["O", 0.6974, 0.9241, 0.613], ["O", 0.7832, 0.2411, 0.9059], ["O", 0.0437, 0.6023, 0.6198], ["O", 0.8333, 0.7361, 0.6326], ["O", 0.4287, 0.9532, 0.4986], ["O", 0.3538, 0.3866, 0.481], ["Ti", 0.3741, 0.8132, 0.6227], ["O", 0.1438, 0.0389, 0.6912], ["O", 0.702, 0.3521, 0.6553], ["O", 0.0829, 0.7397, 0.5564], ["O", 0.9965, 0.0727, 0.9205], ["O", 0.3339, 0.9157, 0.7414], ["O", 0.8541, 0.787, 0.5519], ["O", 0.9149, 0.3702, 0.5658], ["O", 0.6316, 0.5633, 0.9764], ["Ti", 0.2841, 0.7205, 0.9529], ["Ti", 0.1671, 0.3453, 0.8708], ["Ti", 0.8935, 0.9611, 0.9291], ["O", 0.1035, 0.2172, 0.9674], ["O", 0.8176, 0.416, 0.8514], ["Ti", 0.4197, 0.417, 0.5337], ["O", 0.9239, 0.994, 0.6765], ["O", 0.7397, 0.8697, 0.8221], ["O", 0.6031, 0.1782, 0.97], ["Ti", 0.9867, 0.2797, 0.6033], ["O", 0.2603, 0.8, 0.5033], ["O", 0.8902, 0.884, 0.8813], ["Ti", 0.446, 0.1944, 0.5942], ["O", 0.6739, 0.305, 0.5817], ["O", 0.7607, 0.6741, 0.7498], ["Ti", 0.7478, 0.9, 0.5627], ["O", 0.7148, 0.5144, 0.5549], ["O", 0.248, 0.6994, 0.6122], ["O", 0.2449, 0.4781, 0.6345], ["O", 0.9307, 0.8659, 0.9697], ["O", 0.9872, 0.1467, 0.5563], ["Si", 0.4667, 0.8711, 0.7407], ["O", 0.6525, 0.6143, 0.6754], ["O", 0.4762, 0.7381, 0.5127], ["O", 0.3322, 0.0015, 0.8751], ["O", 0.5374, 0.9754, 0.7182], ["O", 0.4851, 0.9079, 0.6419], ["O", 0.3139, 0.385, 0.7568], ["O", 0.6268, 0.0694, 0.864], ["O", 0.7752, 0.0575, 0.5448], ["O", 0.0627, 0.8227, 0.6309], ["Ti", 0.2115, 0.899, 0.7096], ["O", 0.0479, 0.4099, 0.7541], ["Si", 0.407, 0.903, 0.8978], ["O", 0.5804, 0.1105, 0.5821], ["Ti", 0.2472, 0.3292, 0.6266], ["Si", 0.6111, 0.7449, 0.5184], ["O", 0.1836, 0.1775, 0.8919], ["O", 0.7869, 0.4496, 0.7725], ["O", 0.2946, 0.3853, 0.9002], ["Si", 0.1224, 0.1189, 0.9336], ["O", 0.4824, 0.7106, 0.9519], ["O", 0.9365, 0.056, 0.7889], ["Ti", 0.6758, 0.2183, 0.634], ["Ti", 0.5972, 0.9326, 0.8259], ["Si", 0.3801, 0.8394, 0.5201], ["O", 0.9039, 0.9581, 0.5938], ["O", 0.8774, 0.2637, 0.7935], ["O", 0.7529, 0.0246, 0.94], ["Ti", 0.2582, 0.1066, 0.8463], ["O", 0.2643, 0.9082, 0.6524], ["O", 0.817, 0.5054, 0.9207], ["O", 0.1761, 0.2534, 0.8194], ["O", 0.5115, 0.2396, 0.7286], ["O", 0.5219, 0.8516, 0.7851], ["Ti", 0.8778, 0.3658, 0.9098], ["Si", 0.0149, 0.0931, 0.6847], ["O", 0.3158, 0.7985, 0.9061], ["O", 0.0566, 0.1474, 0.6401], ["Si", 0.8766, 0.0848, 0.5773]]}, "definitions": "The barrier for holes is the channel's valence edge less the insulator's, and that for electrons is the insulator's conduction edge less the channel's. By our own rule, the glass's valence edge passes over one filled level for every 20 anions, which in oxides usually puts it 0.2 to 0.7 eV under the highest, and with nitrogen can put it further. Its conduction edge passes over up to as many empty levels that are spread over fewer than ten atoms.", "run_times": ["r²SCAN and HSE06 on the channel's crystal in our DFT code (8 atoms): 322 s on 16 vCPUs (Intel Xeon).", "melt, quench and vibrations of the glass with PET-MAD, 6 runs (108 atoms): 1,566 to 6,342 s each on 4 vCPUs (AMD EPYC, Intel Xeon).", "r²SCAN relaxation of the glass in our DFT code, 6 runs (108 atoms): 240 to 844 s each on 16 vCPUs (AMD EPYC, Intel Xeon).", "levels of the glass in our DFT code, once with HSE06 and twice with dielectric-dependent PBE0, 6 runs (108 atoms): 323 to 597 s each on 16 vCPUs (AMD EPYC, Intel Xeon).", "melt and quench of the insulator on the channel with PET-MAD, 10 runs (250 atoms): 665 to 2,977 s each on 16 vCPUs (AMD EPYC, Intel Xeon).", "r²SCAN relaxation of the stack in our DFT code, 10 runs (250 atoms): 241 to 758 s each on 16 vCPUs (AMD EPYC, Intel Xeon)."]}